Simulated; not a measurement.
{"formula": "GaN", "space_group": "P6_3mc", "property": "point defect", "of": {"defect": "interstitial Ga"}, "method": {"name": "DD-RSH-CAM supercell at one k-point, with the atoms relaxed from where r²SCAN left them after a search in PBEsol, and corrected for its size, with r²SCAN's changes of energy in a larger supercell of 140 atoms", "program": "VASP 6.6.1, with our DFT code for the band gap and the permittivities, and pydefect 0.10.1 for the correction", "known_error": "This sort of defect wasn't checked systematically, but donors' levels deeper than 0.1 eV were 0.4 eV from measured ones on average, and anion vacancies' 0.2 eV; those tests had no larger supercell and no relaxation in the hybrid."}, "notes": ["Charges from +3 to +1 were calculated, in a supercell of 72 atoms whose images lie 9.5 Å apart. There, at one mean-value k-point, away from Γ, VASP relaxed seven defect structures with PBEsol, and then, with r²SCAN, the best at each charge that the defect held. A relaxation stops, often at its first step in the second functional, once it is predicted to gain under 4 meV more in the first or 8 meV in the second, and that gain is counted. One that runs out of steps may have up to 50 meV left. The size correction (after Kumagai and Oba) uses a static permittivity of 9.6 to 10.6 by axis.", "Each charge's spin was chosen in PBEsol, at a k-point that splits degenerate levels, so a higher one may be the true one. Only the nearest neighbours are listed, so longer bonds may be left out.", "A shallow level's depth isn't the hybrid's own, since the model takes its mass and permittivity from the study in r²SCAN.", "The remaining notes are on the crystal's structure and ground state.", "The gap in r²SCAN is typically 20 to 30% too narrow, by our tests."], "caution": "Some of these results are doubtful; see the notes after them.", "structure": {"cell": {"a": 3.183, "c": 5.183}, "sites": [["Ga", "2b", "1/3", "2/3", 0], ["N", "2b", "1/3", "2/3", 0.3768]], "relaxed_in": "r²SCAN", "starting_structure": "a calculated one from the Materials Project"}, "values": {"host_band_gap_eV": 3.63, "stable_charges": [3, 2, 1, 0], "further_charges_may_be_stable": true, "transition_levels": [{"charges": "+3/+2", "above_valence_band_eV": 2.53, "below_conduction_band_eV": 1.1}, {"charges": "+2/+1", "above_valence_band_eV": 2.93, "below_conduction_band_eV": 0.7}, {"charges": "+1/0", "above_valence_band_eV": 3.6, "below_conduction_band_eV": 0.03, "kind": "shallow donor"}], "capture_of_a_carrier": {"charge_before": 2, "captures": "hole", "zero_phonon_line_eV": 2.53, "relaxation_energy_eV": 0.72, "mean_phonon_energy_meV": 70, "huang_rhys_factor": 10.3, "classical_barrier_to_nonradiative_capture_eV": 1.13, "emission_peak_if_radiative_eV": 1.81, "emission_width_at_300_K_eV": 0.57}}, "ground_state": {"method": "r²SCAN", "program": "our DFT code", "energy_above_hull_meV_per_atom": 0, "magnetic_order": "none"}, "notes_on_the_results": {"notes": ["VASP then relaxed the perfect cell and three of the defect's structures in DD-RSH-CAM, on the same lattice. The perfect cell's atoms hardly moved. The valence-band top is the perfect cell's highest level, moved by r²SCAN's step from its k-point to the true top, and the gap of 3.6 eV is DD-RSH-CAM's by our DFT code. DD-RSH-CAM's share of exact exchange falls from 100% at short range to 18% at long range, which is the inverse of the crystal's electronic permittivity, and is half way between at 0.3 Å.", "With r²SCAN, VASP also relaxed the states that are stable or nearly so in a larger supercell, of 140 atoms whose images lie 12.2 Å apart, and corrected them likewise. That changed their energies by −0.22 eV at +3, −0.13 eV at +2 and −0.11 eV at +1. DD-RSH-CAM wasn't run in that cell, and its energies at those charges are given the same changes.", "As the Fermi level rises through the gap, the defect's charge goes from +3 to +2, then +1, then 0. (+3/+2) lies 2.53 eV above the valence-band top and 1.10 eV below the conduction-band bottom. (+2/+1) lies 2.93 eV above the valence-band top and 0.70 eV below the conduction-band bottom. (+1/0) is shallow: no supercell had that charge, and a hydrogen-like model with a calculated band mass of 0.19 free-electron masses binds it by roughly 0.027 eV. No negative state was found to be stable in the gap.", "Counting from the valence-band top, the study from r²SCAN's energies, in HSE06's gap of 3.2 eV, has (+3/+2) at 1.86 eV; (+2/+1) at 2.30 eV; (+1/0) shallow, about 0.027 eV from the conduction-band bottom by a hydrogen-like model. That puts (+3/+2) 1.34 eV and (+2/+1) 0.90 eV below HSE06's conduction-band bottom.", "At a charge of +3, it has 3 N at 1.94 Å. At a charge of +2, with one unpaired electron and 38% of the atoms' spin on one Ga, it has 3 N at 1.95 Å. At a charge of +1, it has 3 N at 1.99 Å and 3 Ga at 2.38 Å.", "The defect's own relaxation in DD-RSH-CAM gained 0.04 eV at +3, 0.05 eV at +2 and 0.06 eV at +1.", "At a charge of +2 the defect can capture a hole from the valence-band top, which frees 2.53 eV. The atoms then move, by 2.6 amu^½ Å in mass-weighted distance, and give 0.72 eV to phonons, so the emission peaks at 1.81 eV. Of that relaxation, 0.19 eV is the correction for the cell's size, mostly for the ions' polarisation beyond it. The motion and its forces are only those within the cell. By the forces that set off that motion, the phonons' mean energy is 70 meV, and so the Huang–Rhys factor is 10. That makes the band 0.53 eV wide at half its height in the cold, and 0.57 eV at 300 K. The two states' parabolas cross 1.1 eV up, which is the classical barrier to capture without light. Any error in DD-RSH-CAM's gap passes into these energies. Stiff modes rule the phonons' mean energy, so the Huang–Rhys factor is a lower bound. This hybrid's light wasn't checked against measurement.", "No run was made at a charge of 0, so a deeper state there isn't ruled out. No run was made at a negative charge, since the search stops where PBEsol shows no level of the defect's own for more electrons, so such a state isn't ruled out. No search was made for a distortion that traps its electron on the host's atoms, and one so light is taken to stay free."]}, "run_times": {"this_property": ["Our DFT code, r²SCAN DFPT permittivity and Born charges with their ground state (4 atoms, 486 k-points, 486-point k-mesh for the density and further k-points of its own for the field's response): 12 s on 4 vCPUs (Intel Xeon).", "Our DFT code, RPA@r²SCAN dielectric matrix at one q-point with its ground state (4 atoms, 18 k-points, 408 empty bands, 150 eV screening cutoff): 4 s on 4 vCPUs (AMD EPYC).", "Our DFT code, DD-RSH-CAM single point (4 atoms, 245 k-points): 9 s on 16 vCPUs (AMD EPYC).", "Our DFT code, r²SCAN single point (4 atoms, 245 k-points): 5 s on 4 vCPUs (AMD EPYC).", "Our DFT code, HSE06 single point (4 atoms, 245 k-points): 9 s on 16 vCPUs (AMD EPYC).", "Our DFT code, r²SCAN single point with band energies (4 atoms, 486 k-points, bands at 4 k-points): 3 s on 4 vCPUs (AMD EPYC).", "Our DFT code, r²SCAN DFPT Γ-point phonons, permittivity and Born charges with their ground state (4 atoms, 486 k-points, 486-point k-mesh for the density and further k-points of its own for the field's response): 17 s on 4 vCPUs (AMD EPYC).", "pydefect, finite-size charge corrections, 18 runs: 2 to 3 s each on 4 vCPUs (AMD EPYC), summing to 38 s.", "Its runs, timed or not, include those on the perfect crystal, and the semilocal search for the defect's structures."]}}